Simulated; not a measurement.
{"formula": "LiGaBr3", "space_group": "P2_1/m", "property": "relaxed structure and formation energy", "method": {"name": "r²SCAN+rVV10", "program": "dft", "known_error": "On compounds with a large volume per atom in our tests, it missed measured formation enthalpies by 0.06 eV per atom and volumes by 1.7% on average. Its competing phases and elements may have used any of our builds. Put on one zero, their energies agreed within 0.13 meV per atom in nine of ten, but about one magnetic run in fifty ended in another state."}, "notes": ["A learned potential took the relaxation's first steps, and DFT finished it. No distortion of lower symmetry was looked for, except any that an order of spins or orbitals brings, so the crystal may be unstable against one.", "The hull is built from a list of measured and predicted phases of these elements, in the same method. Most of those were relaxed by a learned potential and then loosely by DFT, which in a few left the potential's cell as it was.", "A label such as Li1 counts that element's sites, in the structure's order.", "The formation energy is relative to bcc Li, α-Ga and solid Br₂.", "Our list of phases has no other structure of this formula, so none was compared.", "The gap of a halide in r²SCAN+rVV10 is typically 25 to 35% too narrow, by our tests."], "values": {"formation_energy_eV_per_atom": -1.228, "energy_above_hull_meV_per_atom": 0, "cohesive_energy_eV_per_atom": 3.05, "band_gap_eV": 3.59, "gap_is_direct": false, "least_direct_gap_eV": 3.61, "density_g_per_cm3": 3.97, "volume_Å3_per_atom": 26.45, "magnetic_order": "none", "dimensions_of_bonding": 3, "is_polar": false, "nearest_neighbours_Å": {"Ga–Br": 2.39, "Ga–Ga": 2.39, "Li–Br": 2.68}, "neighbours": {"Li1": "6 Br (2 at 2.68, 2 at 2.76 and 2 at 2.80 Å) [LiBr₆ octahedron]", "Li2": "6 Br (2 at 2.76, 2 at 2.78 and 2 at 2.83 Å) [LiBr₆ octahedron, angles 80 to 100°]", "Ga1 and Ga2": "1 Ga at 2.39 Å and 3 Br at 2.39 to 2.41 Å [GaBr₃, with angles of 103, 104 and 108°]", "Br1, Br2, Br3 and Br4": "1 Ga at 2.39 to 2.41 Å and 2 Li at 2.68 to 2.83 Å"}, "shortest_distances_of_other_pairs_Å": {"Li–Ga": 3.36}, "lowest_mixture_of_other_formulas": [{"formula": "LiGaBr4", "space_group": "P2_1/c", "share_of_atoms": 0.8, "formation_energy_eV_per_atom": -1.222, "structure_is_from": "the Materials Project"}, {"formula": "LiBr", "space_group": "Fm-3m", "share_of_atoms": 0.133, "formation_energy_eV_per_atom": -1.736, "structure_is_from": "the Materials Project"}, {"formula": "Ga", "share_of_atoms": 0.067}], "energy_above_that_mixture_meV_per_atom": -19}, "structure": {"cell": {"a": 6.504, "b": 10.339, "c": 7.876, "beta": 92.88}, "sites": [["Li", "2a", 0, 0, 0], ["Li", "2d", 0.5, 0, 0.5], ["Ga", "2e", 0.0242, 0.25, 0.539], ["Ga", "2e", 0.1361, 0.25, 0.254], ["Br", "2e", 0.6597, 0.25, 0.5697], ["Br", "2e", 0.8625, 0.25, 0.0388], ["Br", "4f", 0.1695, 0.0669, 0.6917], ["Br", "4f", 0.3425, 0.069, 0.1802]], "relaxed_in": "r²SCAN+rVV10", "before_relaxation": {"source": "a calculated one from the Materials Project", "space_group": "P2_1/m", "cell": {"a": 6.59, "b": 10.437, "c": 7.987, "beta": 93.49}, "sites": [["Li", "2a", 0, 0, 0], ["Li", "2d", 0.5, 0, 0.5], ["Ga", "2e", 0.0274, 0.25, 0.5392], ["Ga", "2e", 0.1346, 0.25, 0.2571], ["Br", "2e", 0.6671, 0.25, 0.568], ["Br", "2e", 0.8675, 0.25, 0.0392], ["Br", "4f", 0.1727, 0.0686, 0.6904], ["Br", "4f", 0.3366, 0.069, 0.1851]]}}, "notes_on_the_results": {"notes": ["Through its 6 Br, Li1 shares edges with 2 Ga, and corners with 6 Li (Li–Br–Li 132 to 139°) and 2 Ga. Through its 6 Br, Li2 shares corners with 6 Li (Li–Br–Li 132 to 139°) and 6 Ga. Through its 3 Br, Ga1 shares corners with 6 Li. Through its 3 Br, Ga2 shares edges with 2 Li, and corners with 2 Li.", "The relaxed crystal is itself among the listed phases, one from the Materials Project, and the Materials Project or the COD lists a sample in its space group.", "No moments survive from a start with parallel spins.", "The band gap is indirect, from a point near k = (0.17, 0, −0.34) to the zone-boundary point k = (0, 0, 0.5). At their nearest, the two edges' k-points lie 0.21 Å⁻¹ apart. The least direct gap lies at the zone-boundary point k = (0, 0, 0.5). Here k is in the reciprocal axes of the conventional cell."]}, "run_times": {"relaxation_and_ground_state": ["r²SCAN+rVV10 single point, 2 runs (20 atoms): 10 s (72 k-points) and 12 s (24 k-points, spin-polarised) on 16 vCPUs (AMD EPYC).", "r²SCAN+rVV10 relaxation (20 atoms, 24 k-points, 6 steps): 10 s on 16 vCPUs (AMD EPYC).", "r²SCAN+rVV10 single point with band energies, 3 runs (20 atoms, 24 k-points): from 9 s (bands at 38 k-points) to 15 s (bands at 58 k-points) on 16 vCPUs (AMD EPYC), summing to 33 s.", "Together these used 17 vCPU-minutes."]}}